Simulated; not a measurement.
{"material": "LaB₆ on ZnS(110)", "family": "metallic compounds on III–V and II–VI semiconductors", "design": {"semiconductor": "ZnS", "face": "(110)", "contact": "LaB6"}, "name": "LaB₆ on ZnS(110)", "semiconductor": "ZnS", "semiconductor_face": "(110)", "contact": "LaB6", "contact_structure": "relaxed from COD 2104747", "contact_space_group": "Pm-3m", "spin": "none, so any magnetic order is left out", "terminating_element": null, "segregated_element": null, "method": "Periodic cells of alternating semiconductor and contact, each with two interfaces and its own orientation of the contact, which takes the strain. The learned potential PET-MAD chose each cell's endings and arrangement. Our DFT code then relaxed all but the semiconductor's middle in r²SCAN (PAW, 480 eV). A barrier joins r²SCAN's Fermi level to the bulk's HSE06 band edges through the electrostatic potential in that middle, with spin–orbit coupling in the valence edge. It and the interface energy are means of the cell's two interfaces. The interface energy is against the bulk semiconductor and the strained contact, whose strain energy is the learned potential's, at the chemical potentials given, which are in the middle of any range that is left free, and against the pure element for any added atoms. That with no reservoir has each cell at the potentials that favour it least, of those that the two crystals allow. A relaxation has settled once its forces are under 0.12 eV/Å and the next step promises under 0.03 eV, or once they are under 0.35 eV/Å and two steps have gained under 0.03 eV.", "check_against_measurements": {"summary": "This method failed its comparison with measurements on such contacts. Against 47 published barriers of cleanly laid contacts on III–V crystals, nearly all pure metals and two on an antimony-covered face, it was 0.30 eV off (root mean square), and 0.19 eV too low on average. The difference between two contacts on one crystal was 0.22 eV off, which is worse than the 0.17 eV of predicting none, though the difference between two semiconductors under one metal did beat that. These compounds, the ordered alloys and interface energies are unchecked. So these values are this method's, and aren't known to be a real contact's.", "properties": {}}, "notes": ["with one cell, the barrier is that of the arrangement found, and another search could give a different one", "every interface is clean and at 0 K; the search lets the outer 3 to 4 Å of each crystal mix, which for a reactive metal can take up most or all of the contact, as that may be only 11 Å thick", "the search is short and can miss the lowest arrangement, and the barriers have no image lowering or band bending", "the k-mesh is shifted to leave out the zone's centre, so states at a band's very edge aren't sampled; a negative barrier means that the Fermi level lies in the band, and its size is rough", "VASP supplied the band edges' small steps from the k-mesh to the true extrema, and the spin–orbit shift", "the comparison with measurements above has no II–VI crystal; in a separate one, electron barriers on ZnS, ZnTe and CdTe were nearly 0.4 eV too low"], "caution": "Some of these results are doubtful; see the notes after them.", "electron_barrier_eV": 1.22, "hole_barrier_eV": 2.14, "hse06_band_gap_eV": 3.36, "interface_energy_J_per_m2": 0.89, "interface_energy_with_no_reservoir_J_per_m2": 2.39, "values_are": "means over the cells", "cells_without_a_result": 0, "barrier_standard_error_eV": 0.55, "barrier_standard_error_is": "from the difference between a cell's two interfaces", "chemical_potentials_against_the_elements_eV": {"Zn": -0.98, "S": -0.98, "La": -2.2, "B": -0.37}, "cells": [{"contact_face": "(100)", "contact_strains_percent": [2.6, -3.3], "area_angstrom2": 102.6, "formula": "B108La24S73Zn67", "electron_barrier_eV": 1.22, "hole_barrier_eV": 2.14, "interface_energy_J_per_m2": 0.89, "rough_electron_barriers_at_the_semiconductors_upper_and_lower_faces_from_the_field_in_its_middle_eV": [1.76, 0.67], "k_mesh": [4, 2, 1], "largest_force_eV_per_angstrom": 0.111, "relaxation_settled": true, "thickest_mixed_layer_angstrom": 1.4, "contact_atoms": 132, "contact_atoms_over_3.6_angstrom_from_the_semiconductors": 83, "structure_from_the_learned_potential": {"lattice_angstrom": [[-7.62, 5.388, 0.0], [-3.81, -10.776, 0.0], [-1.633, 4.475, 42.007]], "species": ["B", "B", "B", "B", "B", "B", "B", "B", "B", "B", "B", "B", "B", "B", "B", "B", "B", "B", "B", "B", "B", "B", "B", "B", "B", "B", "B", "B", "B", "B", "La", "La", "La", "La", "La", "La", "S", "S", "S", "Zn", "Zn", "S", "S", "S", "Zn", "S", "S", "S", "S", "S", "Zn", "Zn", "Zn", "Zn", "Zn", "Zn", "Zn", "Zn", "Zn", "Zn", "S", "S", "S", "S", "S", "S", "S", "S", "S", "S", "Zn", "Zn", "Zn", "Zn", "Zn", "S", "S", "S", "S", "S", "Zn", "Zn", "Zn", "Zn", "Zn", "S", "S", "S", "S", "S", "Zn", "Zn", "Zn", "Zn", "Zn", "S", "S", "S", "S", "S", "Zn", "Zn", "Zn", "Zn", "Zn", "S", "S", "S", "S", "S", "Zn", "Zn", "Zn", "Zn", "Zn", "S", "S", "S", "S", "S", "Zn", "Zn", "Zn", "Zn", "Zn", "S", "S", "S", "S", "S", "Zn", "Zn", "Zn", "Zn", "Zn", "S", "S", "S", "S", "S", "Zn", "Zn", "Zn", "Zn", "Zn", "Zn", "Zn", "Zn", "S", "S", "Zn", "Zn", "S", "S", "S", "S", "S", "Zn", "Zn", "S", "Zn", "Zn", "Zn", "S", "S", "Zn", "S", "S", "Zn", "La", "S", "S", "S", "Zn", "Zn", "S", "S", "La", "La", "La", "La", "La", "B", "B", "B", "B", "B", "B", "B", "B", "B", "B", "B", "B", "B", "B", "B", "B", "B", "B", "B", "B", "B", "B", "B", "B", "B", "B", "B", "B", "B", "B", "B", "B", "B", "B", "B", "B", "La", "La", "La", "La", "La", "La", "B", "B", "B", "B", "B", "B", "B", "B", "B", "B", "B", "B", "B", "B", "B", "B", "B", "B", "B", "B", "B", "B", "B", "B", "B", "B", "B", "B", "B", "B", "B", "B", "B", "B", "B", "B", "La", "La", "La", "La", "La", "La", "B", "B", "B", "B", "B", "B"], "cartesian_positions_angstrom": [[-10.577, -4.575, -15.732], [-9.988, -2.95, -15.701], [-6.752, -2.779, -15.692], [-5.959, -4.203, -15.71], [-4.649, -0.457, -15.672], [-6.184, -1.144, -15.678], [-4.656, -9.409, -15.68], [-6.563, 3.133, -15.662], [-8.442, -2.251, -15.679], [-4.081, 1.191, -15.655], [-9.786, -6.002, -15.673], [-2.975, -0.987, -15.642], [-2.404, 0.678, -15.66], [-7.872, -0.609, -15.643], [-4.288, -4.73, -15.663], [-4.879, 2.606, -15.643], [-4.061, -7.782, -15.648], [-6.531, -5.85, -15.674], [-4.857, -6.358, -15.642], [-8.115, 2.439, -15.581], [-8.106, -6.547, -15.633], [-2.188, -2.419, -15.572], [-2.744, -4.051, -15.574], [-8.676, 0.81, -15.551], [-3.477, -8.912, -14.48], [-3.525, 0.119, -14.43], [-7.314, -1.706, -14.439], [-5.481, 3.669, -14.388], [-5.421, -5.233, -14.391], [-1.63, -3.498, -14.254], [-0.698, -0.749, -13.868], [-6.306, 0.945, -13.85], [-4.544, -2.589, -13.838], [-2.624, -6.24, -13.773], [-8.085, -4.436, -13.779], [-6.226, -7.737, -13.516], [-10.757, -3.891, -12.705], [-3.548, 0.098, -12.586], [-7.315, -1.681, -12.584], [-5.721, 3.76, -12.302], [-1.52, -3.335, -12.013], [-7.613, -6.27, -11.504], [-4.194, -6.429, -11.432], [-7.719, 3.774, -11.221], [-3.601, -8.325, -10.518], [-1.924, -4.09, -9.772], [-5.677, 1.393, -9.725], [-5.726, -3.707, -9.688], [-1.798, 1.366, -9.582], [-9.641, -4.084, -9.392], [-4.008, -5.184, -9.483], [-7.467, -5.166, -9.485], [-7.676, 5.214, -9.322], [-3.792, 0.322, -9.159], [-7.565, 0.306, -9.144], [-5.645, 2.67, -7.712], [-1.915, -2.756, -7.712], [-5.724, -2.673, -7.664], [-5.703, -8.05, -7.646], [-9.592, -2.651, -7.551], [-7.601, -6.681, -7.695], [-3.842, -6.646, -7.654], [-3.768, -1.348, -7.634], [-7.656, -1.326, -7.595], [-7.612, 3.898, -7.505], [-5.73, -4.008, -5.746], [-5.684, 1.35, -5.764], [-1.924, -4.043, -5.762], [-5.704, -9.408, -5.748], [-9.53, -4.044, -5.704], [-3.783, 0.001, -5.681], [-7.613, -5.398, -5.716], [-0.004, 0.0, -5.68], [-3.84, -5.373, -5.684], [-7.614, 0.029, -5.668], [-3.81, -1.347, -3.81], [-7.62, -6.735, -3.81], [-7.62, 4.041, -3.81], [-3.81, -6.735, -3.81], [-7.62, -1.347, -3.81], [-5.715, -8.082, -3.81], [-5.715, -2.694, -3.81], [-9.525, -2.694, -3.81], [-1.905, -2.694, -3.81], [-5.715, 2.694, -3.81], [-5.715, -9.429, -1.905], [-5.715, -4.041, -1.905], [-9.525, -4.041, -1.905], [-1.905, -4.041, -1.905], [-5.715, 1.347, -1.905], [-3.81, -5.388, -1.905], [-3.81, 0.0, -1.905], [-7.62, 0.0, -1.905], [-3.81, -10.776, -1.905], [-7.62, -5.388, -1.905], [-3.81, -6.735, 0.0], [-3.81, -1.347, 0.0], [-7.62, -1.347, 0.0], [-7.62, 4.041, 0.0], [-7.62, -6.735, 0.0], [-1.905, -2.694, 0.0], [-5.715, -8.082, 0.0], [-5.715, 2.694, 0.0], [-9.525, -2.694, 0.0], [-5.715, -2.694, 0.0], [-1.905, -4.041, 1.905], [-5.715, -9.429, 1.905], [-5.715, 1.347, 1.905], [-9.525, -4.041, 1.905], [-5.715, -4.041, 1.905], [-3.81, -10.776, 1.905], [-3.81, -5.388, 1.905], [-7.62, -5.388, 1.905], [-7.62, 0.0, 1.905], [-3.81, 0.0, 1.905], [-7.62, 4.041, 3.81], [-3.81, -6.735, 3.81], [-7.62, -6.735, 3.81], [-7.62, -1.347, 3.81], [-3.81, -1.347, 3.81], [-9.525, -2.694, 3.81], [-1.905, -2.694, 3.81], [-5.715, -2.694, 3.81], [-5.715, 2.694, 3.81], [-5.715, -8.082, 3.81], [-9.526, -4.045, 5.718], [-1.907, -4.043, 5.707], [-5.715, -4.033, 5.726], [-5.71, 1.347, 5.712], [-5.727, -9.427, 5.728], [-7.62, 0.008, 5.696], [-0.006, 0.007, 5.704], [-3.811, -0.014, 5.736], [-7.614, -5.39, 5.727], [-3.818, -5.384, 5.703], [-7.634, -1.365, 7.574], [-3.838, -6.754, 7.587], [-7.607, 4.039, 7.599], [-3.8, -1.36, 7.649], [-7.618, -6.69, 7.671], [-1.9, -2.693, 7.612], [-5.678, 2.704, 7.612], [-9.547, -2.702, 7.622], [-5.717, -2.695, 7.649], [-5.751, -8.093, 7.648], [-7.588, 0.041, 9.414], [-3.877, -5.336, 9.418], [-7.647, 5.401, 9.479], [-5.627, 1.272, 9.46], [-1.918, -4.084, 9.482], [-7.641, -5.371, 9.635], [-3.748, -0.149, 9.66], [-5.747, -3.986, 9.592], [-1.932, 1.347, 9.582], [-9.567, -4.001, 9.587], [-7.644, 3.784, 11.233], [-7.501, -1.335, 11.286], [-9.568, -2.4, 11.285], [-5.56, 2.641, 11.285], [-3.946, -6.604, 11.342], [-5.842, -7.927, 11.365], [-2.042, -2.865, 11.468], [-5.566, -2.663, 11.552], [-7.72, -6.609, 11.589], [-3.691, -1.311, 11.656], [-7.494, 0.107, 13.014], [-1.95, -4.441, 13.306], [-5.572, 1.339, 13.346], [-4.18, -5.509, 13.463], [-10.918, -5.587, 13.487], [-9.364, -3.256, 13.468], [-5.432, -8.971, 13.525], [-5.568, -3.585, 13.683], [-3.5, 1.043, 14.542], [-3.498, -7.705, 14.58], [-8.574, -6.362, 14.969], [-1.164, -1.869, 15.048], [-7.74, -3.549, 15.843], [-4.311, -1.902, 15.921], [-2.305, -5.285, 16.041], [-5.93, -7.071, 16.066], [-6.159, 1.934, 16.108], [-7.042, -0.827, 16.612], [-3.344, 0.949, 16.675], [-3.272, -7.979, 16.698], [-5.102, -4.443, 16.742], [-1.276, -2.446, 16.785], [-8.899, -6.206, 16.79], [-2.142, 1.513, 17.89], [-7.606, 0.258, 17.9], [-8.176, -1.381, 17.899], [-2.444, -3.142, 17.945], [-4.366, -8.578, 17.925], [-10.298, -3.692, 17.916], [-8.38, 1.715, 17.938], [-9.731, -2.068, 17.924], [-6.496, -1.904, 17.919], [-5.937, -0.275, 17.927], [-9.471, -5.096, 17.952], [-2.725, -0.104, 17.942], [-5.674, -3.328, 17.977], [-3.991, -3.847, 17.983], [-3.82, 2.062, 17.954], [-4.404, 0.417, 17.957], [-6.255, 4.056, 18.002], [-6.234, -4.962, 18.015], [-7.786, -5.65, 18.018], [-3.785, -6.921, 18.004], [-4.56, -5.487, 18.032], [-8.387, -7.283, 18.024], [-7.814, 3.366, 18.05], [-1.896, -1.506, 18.046], [-1.333, -2.633, 19.235], [-7.064, -0.819, 19.176], [-5.114, -4.388, 19.262], [-3.233, -8.019, 19.2], [-8.936, -6.177, 19.236], [-3.256, 0.989, 19.192], [-2.269, -5.326, 20.057], [-7.985, -3.499, 20.012], [-6.058, -7.114, 20.066], [-0.382, 0.102, 19.976], [-6.076, 1.872, 20.074], [-4.172, -1.713, 20.037], [-1.342, -2.633, 20.917], [-7.053, -0.814, 20.88], [-5.131, -4.398, 20.932], [-3.235, -8.009, 20.902], [-8.951, -6.188, 20.918], [-3.235, 0.988, 20.91], [-1.886, -1.528, 22.151], [-7.599, 0.266, 22.141], [-5.694, -3.318, 22.156], [-3.789, -6.914, 22.157], [-9.505, -5.115, 22.163], [-3.79, 2.066, 22.172], [-2.459, -3.164, 22.17], [-8.171, -1.37, 22.136], [-6.269, -4.953, 22.163], [-4.364, -8.549, 22.155], [-6.27, 4.026, 22.15], [-4.361, 0.429, 22.159], [-7.828, 3.328, 22.146], [-5.92, -0.268, 22.132], [-4.016, -3.854, 22.178], [-9.731, -2.063, 22.149], [-7.828, -5.646, 22.164], [-2.114, 1.531, 22.171], [-8.399, 1.693, 22.167], [-6.496, -1.897, 22.131], [-4.591, -5.485, 22.176], [-10.307, -3.693, 22.158], [-8.4, -7.28, 22.165], [-2.687, -0.1, 22.168], [-1.329, -2.601, 23.408], [-7.038, -0.826, 23.381], [-5.158, -4.389, 23.409], [-3.232, -7.999, 23.405], [-8.957, -6.201, 23.413], [-3.241, 0.976, 23.442], [-2.248, -5.324, 24.214], [-7.996, -3.502, 24.253], [-6.081, -7.102, 24.204], [-0.358, 0.086, 24.164], [-6.084, 1.857, 24.16], [-4.193, -1.71, 24.225], [-1.331, -2.588, 25.096], [-7.03, -0.823, 25.064], [-5.158, -4.383, 25.083], [-3.244, -8.006, 25.099], [-8.962, -6.203, 25.107], [-3.25, 0.974, 25.181]]}, "structure_relaxed_in_r2scan": {"lattice_angstrom": [[-7.62, 5.388, 0.0], [-3.81, -10.776, 0.0], [-1.642, 4.497, 41.986]], "species": ["B", "B", "B", "B", "B", "B", "B", "B", "B", "B", "B", "B", "B", "B", "B", "B", "B", "B", "B", "B", "B", "B", "B", "B", "B", "B", "B", "B", "B", "B", "La", "La", "La", "La", "La", "La", "S", "S", "S", "Zn", "Zn", "S", "S", "S", "Zn", "S", "S", "S", "S", "S", "Zn", "Zn", "Zn", "Zn", "Zn", "Zn", "Zn", "Zn", "Zn", "Zn", "S", "S", "S", "S", "S", "S", "S", "S", "S", "S", "Zn", "Zn", "Zn", "Zn", "Zn", "S", "S", "S", "S", "S", "Zn", "Zn", "Zn", "Zn", "Zn", "S", "S", "S", "S", "S", "Zn", "Zn", "Zn", "Zn", "Zn", "S", "S", "S", "S", "S", "Zn", "Zn", "Zn", "Zn", "Zn", "S", "S", "S", "S", "S", "Zn", "Zn", "Zn", "Zn", "Zn", "S", "S", "S", "S", "S", "Zn", "Zn", "Zn", "Zn", "Zn", "S", "S", "S", "S", "S", "Zn", "Zn", "Zn", "Zn", "Zn", "S", "S", "S", "S", "S", "Zn", "Zn", "Zn", "Zn", "Zn", "Zn", "Zn", "Zn", "S", "S", "Zn", "Zn", "S", "S", "S", "S", "S", "Zn", "Zn", "S", "Zn", "Zn", "Zn", "S", "S", "Zn", "S", "S", "Zn", "La", "S", "S", "S", "Zn", "Zn", "S", "S", "La", "La", "La", "La", "La", "B", "B", "B", "B", "B", "B", "B", "B", "B", "B", "B", "B", "B", "B", "B", "B", "B", "B", "B", "B", "B", "B", "B", "B", "B", "B", "B", "B", "B", "B", "B", "B", "B", "B", "B", "B", "La", "La", "La", "La", "La", "La", "B", "B", "B", "B", "B", "B", "B", "B", "B", "B", "B", "B", "B", "B", "B", "B", "B", "B", "B", "B", "B", "B", "B", "B", "B", "B", "B", "B", "B", "B", "B", "B", "B", "B", "B", "B", "La", "La", "La", "La", "La", "La", "B", "B", "B", "B", "B", "B"], "cartesian_positions_angstrom": [[-10.571, -4.602, -15.715], [-9.976, -2.957, -15.699], [-6.756, -2.802, -15.704], [-5.961, -4.214, -15.72], [-4.644, -0.466, -15.684], [-6.175, -1.147, -15.693], [-4.648, -9.443, -15.68], [-6.55, 3.113, -15.66], [-8.45, -2.274, -15.699], [-4.06, 1.188, -15.666], [-9.771, -6.014, -15.67], [-2.952, -1.003, -15.665], [-2.371, 0.662, -15.686], [-7.878, -0.616, -15.67], [-4.284, -4.746, -15.669], [-4.866, 2.59, -15.654], [-4.056, -7.789, -15.631], [-6.545, -5.858, -15.683], [-4.86, -6.378, -15.653], [-8.093, 2.433, -15.605], [-8.085, -6.547, -15.647], [-2.172, -2.431, -15.617], [-2.752, -4.066, -15.6], [-8.676, 0.795, -15.614], [-3.474, -8.918, -14.466], [-3.511, 0.098, -14.452], [-7.312, -1.716, -14.462], [-5.452, 3.661, -14.382], [-5.44, -5.253, -14.403], [-1.615, -3.514, -14.274], [-0.722, -0.773, -13.838], [-6.331, 0.93, -13.803], [-4.538, -2.63, -13.777], [-2.521, -6.256, -13.754], [-8.057, -4.435, -13.744], [-6.282, -7.814, -13.602], [-10.761, -3.908, -12.686], [-3.524, 0.106, -12.609], [-7.288, -1.713, -12.607], [-5.659, 3.77, -12.295], [-1.51, -3.343, -12.067], [-7.559, -6.3, -11.479], [-4.196, -6.345, -11.457], [-7.654, 3.702, -11.225], [-3.6, -8.263, -10.589], [-1.932, -4.073, -9.772], [-5.679, 1.369, -9.701], [-5.759, -3.709, -9.624], [-1.794, 1.349, -9.566], [-9.665, -4.059, -9.407], [-4.02, -5.176, -9.488], [-7.508, -5.172, -9.498], [-7.666, 5.193, -9.369], [-3.788, 0.305, -9.164], [-7.586, 0.299, -9.155], [-5.648, 2.664, -7.713], [-1.913, -2.75, -7.729], [-5.742, -2.661, -7.63], [-5.7, -8.052, -7.656], [-9.613, -2.656, -7.561], [-7.61, -6.688, -7.682], [-3.85, -6.638, -7.64], [-3.774, -1.352, -7.619], [-7.676, -1.321, -7.584], [-7.609, 3.907, -7.51], [-5.738, -4.012, -5.724], [-5.687, 1.348, -5.749], [-1.927, -4.032, -5.758], [-5.705, -9.407, -5.74], [-9.534, -4.043, -5.702], [-3.782, 0.004, -5.683], [-7.622, -5.402, -5.724], [-0.008, 0.002, -5.691], [-3.841, -5.364, -5.685], [-7.623, 0.034, -5.669], [-3.81, -1.347, -3.81], [-7.62, -6.735, -3.81], [-7.62, 4.041, -3.81], [-3.81, -6.735, -3.81], [-7.62, -1.347, -3.81], [-5.715, -8.082, -3.81], [-5.715, -2.694, -3.81], [-9.525, -2.694, -3.81], [-1.905, -2.694, -3.81], [-5.715, 2.694, -3.81], [-5.715, -9.429, -1.905], [-5.715, -4.041, -1.905], [-9.525, -4.041, -1.905], [-1.905, -4.041, -1.905], [-5.715, 1.347, -1.905], [-3.81, -5.388, -1.905], [-3.81, 0.0, -1.905], [-7.62, 0.0, -1.905], [-3.81, -10.776, -1.905], [-7.62, -5.388, -1.905], [-3.81, -6.735, 0.0], [-3.81, -1.347, 0.0], [-7.62, -1.347, 0.0], [-7.62, 4.041, 0.0], [-7.62, -6.735, 0.0], [-1.905, -2.694, 0.0], [-5.715, -8.082, 0.0], [-5.715, 2.694, 0.0], [-9.525, -2.694, 0.0], [-5.715, -2.694, 0.0], [-1.905, -4.041, 1.905], [-5.715, -9.429, 1.905], [-5.715, 1.347, 1.905], [-9.525, -4.041, 1.905], [-5.715, -4.041, 1.905], [-3.81, -10.776, 1.905], [-3.81, -5.388, 1.905], [-7.62, -5.388, 1.905], [-7.62, 0.0, 1.905], [-3.81, 0.0, 1.905], [-7.62, 4.041, 3.81], [-3.81, -6.735, 3.81], [-7.62, -6.735, 3.81], [-7.62, -1.347, 3.81], [-3.81, -1.347, 3.81], [-9.525, -2.694, 3.81], [-1.905, -2.694, 3.81], [-5.715, -2.694, 3.81], [-5.715, 2.694, 3.81], [-5.715, -8.082, 3.81], [-9.513, -4.055, 5.704], [-1.898, -4.045, 5.695], [-5.705, -4.04, 5.713], [-5.7, 1.347, 5.709], [-5.715, -9.436, 5.716], [-7.611, 0.01, 5.703], [0.007, 0.002, 5.72], [-3.804, -0.015, 5.744], [-7.602, -5.398, 5.74], [-3.807, -5.385, 5.709], [-7.612, -1.379, 7.554], [-3.813, -6.77, 7.566], [-7.585, 4.024, 7.601], [-3.787, -1.371, 7.635], [-7.593, -6.714, 7.66], [-1.882, -2.696, 7.608], [-5.658, 2.688, 7.63], [-9.525, -2.718, 7.622], [-5.7, -2.71, 7.65], [-5.724, -8.113, 7.652], [-7.554, 0.012, 9.407], [-3.831, -5.349, 9.401], [-7.605, 5.364, 9.507], [-5.608, 1.269, 9.481], [-1.872, -4.096, 9.453], [-7.604, -5.398, 9.635], [-3.733, -0.164, 9.656], [-5.708, -4.019, 9.564], [-1.896, 1.305, 9.564], [-9.531, -4.033, 9.559], [-7.589, 3.804, 11.295], [-7.457, -1.414, 11.228], [-9.538, -2.457, 11.294], [-5.524, 2.632, 11.34], [-3.899, -6.645, 11.288], [-5.798, -7.948, 11.326], [-1.983, -2.897, 11.457], [-5.52, -2.734, 11.564], [-7.656, -6.639, 11.57], [-3.655, -1.36, 11.615], [-7.441, 0.063, 12.912], [-1.902, -4.528, 13.192], [-5.533, 1.253, 13.365], [-4.135, -5.555, 13.407], [-11.088, -5.539, 13.601], [-9.398, -3.303, 13.463], [-5.469, -8.901, 13.548], [-5.562, -3.657, 13.683], [-3.485, 1.066, 14.583], [-3.484, -7.667, 14.588], [-8.674, -6.368, 14.991], [-1.253, -2.091, 15.048], [-7.803, -3.53, 15.891], [-4.365, -1.864, 15.932], [-2.301, -5.229, 16.038], [-5.963, -7.006, 16.052], [-6.189, 1.919, 16.107], [-7.067, -0.806, 16.666], [-3.347, 0.979, 16.701], [-3.28, -7.969, 16.71], [-5.14, -4.406, 16.771], [-1.311, -2.436, 16.832], [-8.937, -6.19, 16.811], [-2.146, 1.55, 17.932], [-7.625, 0.29, 17.96], [-8.208, -1.355, 17.96], [-2.474, -3.117, 17.997], [-4.384, -8.552, 17.951], [-10.327, -3.678, 17.944], [-8.405, 1.736, 17.986], [-9.748, -2.045, 17.962], [-6.528, -1.89, 17.962], [-5.952, -0.245, 17.979], [-9.502, -5.075, 17.971], [-2.728, -0.078, 17.964], [-5.703, -3.301, 18.013], [-4.017, -3.818, 18.03], [-3.824, 2.085, 17.986], [-4.412, 0.436, 17.996], [-6.284, 4.071, 18.024], [-6.262, -4.947, 18.047], [-7.806, -5.628, 18.031], [-3.799, -6.897, 18.012], [-4.584, -5.468, 18.051], [-8.416, -7.271, 18.045], [-7.835, 3.406, 18.076], [-1.903, -1.466, 18.074], [-1.349, -2.588, 19.27], [-7.084, -0.797, 19.227], [-5.14, -4.377, 19.297], [-3.251, -8.002, 19.228], [-8.956, -6.16, 19.254], [-3.263, 1.006, 19.228], [-2.318, -5.292, 20.068], [-7.999, -3.47, 20.052], [-6.105, -7.07, 20.079], [-0.418, 0.122, 20.056], [-6.116, 1.888, 20.089], [-4.232, -1.686, 20.05], [-1.354, -2.611, 20.927], [-7.068, -0.799, 20.891], [-5.149, -4.384, 20.944], [-3.249, -7.988, 20.903], [-8.965, -6.174, 20.918], [-3.246, 0.997, 20.908], [-1.897, -1.51, 22.163], [-7.611, 0.285, 22.155], [-5.708, -3.3, 22.172], [-3.799, -6.892, 22.162], [-9.518, -5.096, 22.163], [-3.8, 2.085, 22.167], [-2.478, -3.154, 22.173], [-8.192, -1.358, 22.143], [-6.29, -4.946, 22.179], [-4.382, -8.542, 22.16], [-6.289, 4.034, 22.162], [-4.382, 0.438, 22.158], [-7.831, 3.349, 22.165], [-5.928, -0.246, 22.141], [-4.024, -3.828, 22.185], [-9.736, -2.039, 22.15], [-7.833, -5.623, 22.167], [-2.117, 1.554, 22.168], [-8.411, 1.702, 22.166], [-6.51, -1.889, 22.138], [-4.605, -5.477, 22.183], [-10.32, -3.684, 22.156], [-8.412, -7.273, 22.159], [-2.7, -0.095, 22.166], [-1.341, -2.593, 23.408], [-7.049, -0.811, 23.384], [-5.166, -4.378, 23.422], [-3.244, -7.987, 23.408], [-8.965, -6.187, 23.408], [-3.254, 0.991, 23.434], [-2.282, -5.312, 24.264], [-8.04, -3.472, 24.276], [-6.11, -7.101, 24.246], [-0.412, 0.111, 24.246], [-6.088, 1.871, 24.253], [-4.219, -1.671, 24.284], [-1.343, -2.584, 25.06], [-7.039, -0.821, 25.039], [-5.158, -4.381, 25.073], [-3.248, -7.998, 25.068], [-8.958, -6.184, 25.068], [-3.249, 0.986, 25.111]]}}], "notes_on_the_results": {"notes": ["in cell 1 the two interfaces together are rich in the semiconductor's anions, as the search could choose among a face's endings and add atoms; a real contact with fewer to draw on could have another barrier", "the search could add or remove atoms at the chemical potentials given, as if from a reservoir, and the interface energy includes what that gained; had the two crystals been their only source, with pure elements left over, the same cells would give 2.39 J/m², or less if those elements reacted in turn", "the calculated gap is 0.2 to 0.4 eV narrower than the measured one"]}, "run_times": ["structure search with the learned potential PET-MAD, 2 runs (194 to 272 atoms): 1,258 to 1,634 s each on 16 vCPUs (AMD EPYC).", "r²SCAN relaxation in our DFT code (272 atoms): 1,190 s on 16 vCPUs (Intel Xeon).", "r²SCAN single point in our DFT code (272 atoms): 498 s on 60 vCPUs (Intel Xeon)."]}